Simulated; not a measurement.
{"formula": "BaTeSe", "space_group": "Imm2", "property": "phonon spectrum", "method": {"name": "harmonic phonons by finite displacements in r²SCAN+rVV10", "program": "Our DFT code for the forces and phonopy 4.13 for the interpolation, with our own scripts for the force constants and sums", "known_error": "In our tests of r²SCAN, 11 of 136 crystals with a measured structure had an imaginary mode, and in 7 crystals whose lowest mode was at 20i to 73i cm⁻¹, VASP's lay within 9 cm⁻¹ of it."}, "notes": ["The force constants are from frozen waves at 5 distinct wavevectors, on a superlattice that is at least 8 Å across.", "The electrons are smeared by 0.15 eV, which weakens any anomaly that comes from the Fermi surface.", "The zone's boundary is listed only where a wave doubles the cell.", "In a metal an imaginary mode can depend on the functional: in our test on a compound without moments, one of about 70i cm⁻¹ in r²SCAN was a real 75 in PBEsol.", "The k-points can move a metal's low modes far: in our tests a denser mesh raised one by half in one metal, and made a large imaginary one real in another.", "The dispersion's lines are in the reciprocal axes of the conventional cell, and run from Γ up to the wave that doubles the primitive cell. A point with * is interpolated, which is least sure for the lowest branches, and can make a real mode imaginary. On a superlattice under 10 Å across, a low mode with * can be off by half or more, as one was in our test of HfVGe.", "A negative frequency is an imaginary one.", "Wavevectors q are in the reciprocal axes of the conventional cell.", "The values leave out spin–orbit coupling."], "caution": "Some of these results are doubtful; see the notes after them.", "structure": {"cell": {"a": 4.401, "b": 5.504, "c": 17.458}, "sites": [["Ba", "2a", 0, 0, 0], ["Ba", "2a", 0, 0, 0.2821], ["Te", "2a", 0, 0, 0.4767], ["Te", "2a", 0, 0, 0.6512], ["Se", "2a", 0, 0, 0.8092], ["Se", "2b", 0, 0.5, 0.6439]], "relaxed_in": "r²SCAN+rVV10", "starting_structure": "a calculated one from the Alexandria database"}, "values": {"has_imaginary_modes": true, "most_imaginary_frequency_cm-1": -41, "most_imaginary_at": "q = (0, 0, 1)", "highest_frequency_cm-1": 184, "optical_frequencies_at_gamma_cm-1": [-40, 29, 32, 42, 66, 73, 80, 88, 94, 103, 107, 112, 143, 147, 153], "frequencies_at_zone_boundary_cm-1": {"q = (0, 0, 1)": [-41, 13, 24, 26, 29, 39, 54, 64, 67, 73, 80, 87, 103, 107, 128, 143, 147, 184], "q = (1/2, 0, 1/2)": [27, 29, 34, 42, 62, 67, 68, 76, 84, 88, 88, 94, 110, 114, 122, 138, 147, 155], "q = (1/2, 1/2, 0)": [28, 38, 48, 52, 62, 65, 69, 83, 84, 85, 100, 107, 114, 123, 141, 152, 153, 175], "q = (0, 1/2, 1/2)": [32, 37, 38, 50, 54, 56, 69, 72, 78, 80, 93, 98, 112, 127, 146, 157, 159, 176]}, "dispersion_cm-1": {"(ζ, 0, 0)": {"ζ = 0": [-40, 0, 0, 0, 29, 32, 42, 66, 73, 80, 88, 94, 103, 107, 112, 143, 147, 153], "ζ = 1/4*": [-5, 23, 25, 32, 52, 54, 61, 71, 75, 78, 90, 93, 98, 113, 119, 139, 147, 152], "ζ = 1/2*": [27, 34, 34, 43, 53, 67, 71, 76, 84, 88, 91, 94, 108, 117, 121, 138, 147, 154], "ζ = 3/4*": [-10, 26, 34, 48, 49, 52, 56, 70, 75, 76, 84, 98, 100, 113, 128, 142, 147, 170], "ζ = 1": [-41, 13, 24, 26, 29, 39, 54, 64, 67, 73, 80, 87, 103, 107, 128, 143, 147, 184]}, "(0, ζ, 0)": {"ζ = 0": [-40, 0, 0, 0, 29, 32, 42, 66, 73, 80, 88, 94, 103, 107, 112, 143, 147, 153], "ζ = 1/4*": [-17, 26, 28, 31, 43, 50, 65, 72, 80, 83, 89, 103, 109, 112, 122, 143, 153, 164], "ζ = 1/2*": [32, 37, 38, 47, 54, 66, 69, 70, 72, 84, 92, 96, 112, 127, 145, 156, 161, 176], "ζ = 3/4*": [-19, 28, 30, 41, 50, 56, 66, 67, 76, 82, 83, 98, 109, 116, 129, 144, 164, 176], "ζ = 1": [-41, 13, 24, 26, 29, 39, 54, 64, 67, 73, 80, 87, 103, 107, 128, 143, 147, 184]}, "(0, 0, ζ)": {"ζ = 0": [-40, 0, 0, 0, 29, 32, 42, 66, 73, 80, 88, 94, 103, 107, 112, 143, 147, 153], "ζ = 1/4*": [-40, 4, 8, 19, 29, 31, 42, 66, 73, 74, 88, 96, 103, 107, 113, 143, 147, 158], "ζ = 1/2*": [-41, 9, 15, 29, 31, 38, 41, 64, 66, 73, 87, 94, 103, 107, 119, 143, 147, 170], "ζ = 3/4*": [-41, 12, 21, 28, 30, 40, 54, 57, 67, 73, 87, 87, 103, 107, 126, 142, 147, 180], "ζ = 11/12*": [-41, 13, 23, 27, 29, 39, 54, 63, 67, 73, 82, 87, 103, 107, 128, 143, 147, 184], "ζ = 1": [-41, 13, 24, 26, 29, 39, 54, 64, 67, 73, 80, 87, 103, 107, 128, 143, 147, 184]}}, "density_of_states": {"bin_width_cm-1": 10, "percent_of_modes": [0, 1, 5, 7, 8, 7, 9, 11, 10, 6, 5, 6, 5, 2, 6, 6, 2, 2, 0], "percent_imaginary": 1.2}, "mean_frequency_cm-1": null, "zero_point_energy_meV_per_atom": null, "vibrational_entropy_J_per_K_mol_atoms": null, "isochoric_heat_capacity_J_per_K_mol_atoms": null}, "ground_state": {"method": "r²SCAN+rVV10", "program": "our DFT code", "energy_above_hull_meV_per_atom": 101, "magnetic_order": "none"}, "notes_on_the_results": {"notes": ["The imaginary modes weren't calculated again with more k-points, although too few can make one where the bands are steep.", "There are imaginary modes at 2 of the 5 wavevectors that were calculated. The lowest calculated mode is 41i cm⁻¹ at the zone-boundary point q = (0, 0, 1). It has 59% of its kinetic energy on Te, 26% on Se and 16% on Ba, and moves the atoms mostly along a. Te moves furthest. So the crystal, as calculated, would distort at 0 K, unless zero-point motion prevents it. Heat can make such a structure stable, which harmonic phonons can't show.", "The sums over the modes don't count as values, since they need every mode to be real. With every imaginary mode, which is 1.2% of all, taken as a real one of the same size, the sums over the zone give a mean frequency of 87 cm⁻¹, a zero-point energy of 16.2 meV per atom, and at 298 K an entropy of 50.1 and a heat capacity of 24.5 J/(K·mol of atoms)."]}, "run_times": {"this_property": ["Our DFT code, r²SCAN+rVV10 single point, 57 runs: from 9 s (6 atoms, 384 k-points) to 60 s (12 atoms, 192 k-points) on 16 vCPUs, summing to 26 min.", "phonopy, phonon spectrum and thermal properties from given force constants (6 atoms): 1 s on 4 vCPUs (Intel Xeon).", "phonopy, phonon density of states from given force constants (6 atoms): 1 s on 4 vCPUs (AMD EPYC).", "phonopy, phonon dispersion from given force constants (6 atoms): 1 s on 4 vCPUs (AMD EPYC).", "Together these used 6.9 vCPU-hours."]}}